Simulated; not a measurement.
{"formula": "Sr2Sn3Ge", "space_group": "Imm2", "property": "optical response and colour of a metal", "method": {"name": "r²SCAN", "program": "dft", "known_error": "In our tests on 21 metals, its reflectance near 633 nm missed the measured one by 4 percentage points in the median, but by 19 to 28 in copper, TiN and AuAl₂, and in an earlier test by 38 in VN."}, "notes": ["The spectrum is that of independent particles, without local fields or spin–orbit coupling. The free electrons' damping isn't calculated, but taken as 0.1 eV. The transitions between bands are smeared by 0.1 eV, and their lifetimes, which would smooth peaks and dips, are left out.", "A reflectance is a flat surface's at normal incidence, and the colour is that of its mirror reflection in daylight. They and ε are means over polarisations. The film is free-standing and has that mean ε, and the sunlight is AM1.5G. The sphere is far smaller than the wavelength, and a value for a range is a mean over photon energy. The dip is the lowest clear local minimum from 390 to 750 nm, and its place is only rough.", "The lowest plasmon is taken as the first energy at which ε₁ rises through zero with an ε₂ under 2, or under 5 if that zero is sharp. The strongest peak of energy loss can lie far higher. Over 8 eV ε₁ often grazes zero, so the plasmon can be many eV wide, and another zero could have counted. Its energy hasn't been tested against measurement."], "values": {"unscreened_plasma_energy_of_free_electrons_eV": 4.71, "least_unscreened_plasma_energy_over_polarisations_eV": 3.66, "polarisation_of_plasmon_and_onset": "along c", "lowest_plasmon_eV": 11.49, "interband_onset_eV": null, "reflectance_percent": {"450 nm": 49, "550 nm": 47, "633 nm": 40, "650 nm": 39}, "permittivity_at_633_nm": {"ε1": 3.1, "ε2": 14}, "dip_in_reflectance": {"wavelength_nm": 690, "reflectance_percent": 39}, "interband_ε2": {"0.5 eV": 21, "0.75 eV": 37, "1 eV": 22, "1.25 eV": 14, "1.5 eV": 12, "2 eV": 14, "3 eV": 9.8, "5 eV": 5.8}, "colour_CIELAB": {"L*": 73, "a*": -4, "b*": -3, "C*": 5}, "sunlight_absorbed_by_an_opaque_piece_percent": 47, "daylight_through_a_10_nm_film_percent": 29, "width_of_hyperbolic_range_eV": 0.61, "absorption_of_a_small_sphere_in_water_um2_per_um3": {"400 to 700 nm": 12, "700 to 1350 nm": 12}, "mean_interband_ε2_from_800_to_2500_nm": 22}, "structure": {"cell": {"a": 4.422, "b": 9.331, "c": 9.198}, "sites": [["Sr", "4d", 0, 0.2478, 0], ["Sn", "2a", 0, 0, 0.3198], ["Sn", "2a", 0, 0, 0.6496], ["Sn", "2b", 0, 0.5, 0.3429], ["Ge", "2b", 0, 0.5, 0.6478]], "relaxed_in": "r²SCAN", "starting_structure": "a calculated one from the Alexandria database"}, "ground_state": {"method": "r²SCAN", "program": "dft", "energy_above_hull_meV_per_atom": 119, "magnetic_order": "none"}, "notes_on_the_results": {"notes": ["The free electrons' plasma energy is 4.71 eV (4.3 along a, 3.7 along b and 5.9 along c). The plasmon is given for light polarised along c, where the crystal conducts best. With the transitions between bands, the lowest plasmon lies at 11.49 eV, where that polarisation's ε₁ rises through zero and ε₂, with the free electrons' part, is 0.23.", "Up to 8 eV, the mean ε₂ of the transitions between bands has local peaks of 37 at 0.8 eV and 16 at 2.2 eV. For light polarised along c, the ε₂ of the transitions between bands is already over 1 at 0.3 eV, the lowest energy that is looked at, so no onset is given. A clear window, in which it stays under 1 just above the plasmon, is looked for only where the plasmon lies under 5 eV.", "At 633 nm, by axis, ε is 13 + 16i along a, 3.3 + 2.4i along b and −6.8 + 24i along c. Depending on the polarisation, it reflects 45% along a, 14% along b and 62% along c, a contrast of 48 points.", "Between 0.5 and 5 eV, a small sphere of it in water absorbs with its most prominent peak at 1.41 eV, where its cross-section for each volume is 18 μm² per μm³ and ε is −2.6 + 3.5i for the polarisation that absorbs most. By 5 eV that cross-section has risen further, to 92. The sphere's plasmon needs ε₁ near −3.5 and a small ε₂.", "From 2.74 eV to 3.35 eV the crystal is hyperbolic: ε₁ is negative for one polarisation and positive for another, and in both larger in size than ε₂. The loss matters least at 2.85 eV, where ε is 0.80 + 17i along a, 5.2 + 4.0i along b and −12 + 9.2i along c. Its lower end is set by the positive ε₁, and just beyond it ε is 4.4 + 4.4i along b. Its upper end is set by the positive ε₁, and just beyond it ε is 6.7 + 6.7i along b.", "The remaining notes are on the crystal's structure and ground state.", "The crystal's relaxation began in space group Cm with 6 atoms in the primitive cell, and ended within 0.03 Å of the higher symmetry of space group Imm2."]}, "run_times": {"this_property": ["r²SCAN single point with independent-particle optics (6 atoms, 320 k-points, 80-point k-mesh for the optics, 102 bands, k·p interpolation between the k-points): 3.7 min on 4 vCPUs (Intel Xeon)."]}}